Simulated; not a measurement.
{"formula": "WS2", "space_group": "P6_3/mmc", "property": "shifts of the vibrations at Γ with pressure", "method": {"name": "harmonic modes at Γ, from force constants by displacements in r²SCAN+rVV10, in cells with 2% less and more volume, with the shape and atoms relaxed", "program": "The DFT code, with our own scripts for the modes and their slopes", "known_error": "In our tests on 14 insulators without moments, half of 62 measured slopes, all under 10 cm⁻¹ per GPa, were met within 0.4, and nine in ten within 1.1."}, "notes": ["A Grüneisen parameter is −d ln ν/d ln V, and a slope is that times the frequency over the bulk modulus, both at zero pressure and 0 K.", "Under 50 cm⁻¹ neither a Grüneisen parameter nor a slope counts as a value, since a small error in the forces can change them much.", "In our tests, two codes' Grüneisen parameters differed by up to 0.15 for lines above 170 cm⁻¹, and mostly by up to 0.4 for those from 90 to 150, and none under 90 was compared. For a line near 90 cm⁻¹ that pressure softens fast, they were −5.9 and −4.4.", "Polar modes are taken at their transverse frequencies.", "The values leave out spin–orbit coupling.", "The remaining notes are on the crystal's structure and ground state.", "The gap in r²SCAN+rVV10 is typically 20 to 30% too narrow, by our tests."], "structure": {"cell": {"a": 3.17, "c": 12.492}, "sites": [["W", "2c", "1/3", "2/3", 0.25], ["S", "4f", "1/3", "2/3", 0.6249]], "relaxed_in": "r²SCAN+rVV10", "starting_structure": "a measured one from the Crystallography Open Database"}, "values": {"highest_mode_slope_cm-1_per_GPa": 3.5, "highest_mode_gruneisen_parameter": 0.33, "least_gruneisen_parameter_of_modes_from_50_cm-1": 0.15, "modes": [{"frequency_cm-1": 25, "symmetry": "E2g", "allowed_in": "Raman", "gruneisen_parameter": null, "slope_cm-1_per_GPa": null, "kinetic_energy_and_motion": "W 75%, S 25%"}, {"frequency_cm-1": 43, "symmetry": "B1g", "allowed_in": "neither Raman nor infrared", "gruneisen_parameter": null, "slope_cm-1_per_GPa": null, "kinetic_energy_and_motion": "W 75%, S 25%"}, {"frequency_cm-1": 296, "symmetry": "E2u", "allowed_in": "neither Raman nor infrared", "gruneisen_parameter": 0.19, "slope_cm-1_per_GPa": 1.4, "kinetic_energy_and_motion": "S 100%"}, {"frequency_cm-1": 298, "symmetry": "E1g", "allowed_in": "Raman", "gruneisen_parameter": 0.29, "slope_cm-1_per_GPa": 2.1, "kinetic_energy_and_motion": "S 100%"}, {"frequency_cm-1": 356, "symmetry": "E1u", "allowed_in": "infrared", "gruneisen_parameter": 0.21, "slope_cm-1_per_GPa": 1.8, "kinetic_energy_and_motion": "S 74%, W 26%; stretches W–S"}, {"frequency_cm-1": 356, "symmetry": "E2g", "allowed_in": "Raman", "gruneisen_parameter": 0.21, "slope_cm-1_per_GPa": 1.8, "kinetic_energy_and_motion": "S 75%, W 25%; stretches W–S"}, {"frequency_cm-1": 421, "symmetry": "B2u", "allowed_in": "neither Raman nor infrared", "gruneisen_parameter": 0.15, "slope_cm-1_per_GPa": 1.5, "kinetic_energy_and_motion": "S 100%; stretches W–S"}, {"frequency_cm-1": 427, "symmetry": "A1g", "allowed_in": "Raman", "gruneisen_parameter": 0.37, "slope_cm-1_per_GPa": 3.9, "kinetic_energy_and_motion": "S 100%; stretches W–S"}, {"frequency_cm-1": 438, "symmetry": "A2u", "allowed_in": "infrared", "gruneisen_parameter": 0.18, "slope_cm-1_per_GPa": 1.9, "kinetic_energy_and_motion": "S 74%, W 26%; stretches W–S"}, {"frequency_cm-1": 442, "symmetry": "B1g", "allowed_in": "neither Raman nor infrared", "gruneisen_parameter": 0.33, "slope_cm-1_per_GPa": 3.5, "kinetic_energy_and_motion": "S 75%, W 25%; stretches W–S"}], "bulk_modulus_GPa": 41, "percent_change_of_axes_for_1_percent_of_volume": {"a": 0.11, "c": 0.79}}, "measured": ["The measured highest infrared-active phonon that isn't an LO mode is 438 cm⁻¹, at 300 K, by infrared reflectance, on a pressed pellet (Luttrell et al., arXiv:cond-mat/0601107, 2006).", "A measured frequency includes anharmonicity, which a harmonic one leaves out, and a mode that the measurement doesn't see can lie higher.", "Measured: bulk modulus 61 GPa."], "ground_state": {"method": "r²SCAN+rVV10", "program": "dft", "energy_above_hull_meV_per_atom": 0, "magnetic_order": "none"}, "notes_on_the_results": {"notes": ["A separate calculation of its harmonic spectrum, by frozen waves, found no imaginary mode at its own wavevectors."]}, "run_times": {"this_property": ["r²SCAN+rVV10 relaxation in a fixed cell, 7 runs (6 atoms, 432 k-points): from 13 s (1 step) to 26 s (3 steps) on 4 vCPUs, summing to 2.4 min.", "r²SCAN+rVV10 finite-difference Γ-point phonons with their ground state, 3 runs (6 atoms, 243 k-points): 38 to 44 s each on 16 vCPUs, summing to 2.1 min.", "Together these used 43 vCPU-minutes."]}}